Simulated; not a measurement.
{"formula": "V2O5", "space_group": "Fdd2", "property": "Seebeck coefficient against doping and temperature", "of": {"carriers": "electrons"}, "method": {"name": "Boltzmann equation at a constant relaxation time, on HSE06's bands with spin–orbit coupling, as our own script fitted them to its levels and r²SCAN's", "program": "The DFT code and BoltzTraP2 26.3.1", "known_error": "In our only tests with gaps over 1 eV in r²SCAN, on three oxides and TiCoSb, whose gaps reach 2.2 eV, it fell short of all 14 measured coefficients, typically by a third. Our checks add no k-points between the lines that a note describes, so a value can occasionally be off by several times what they show, above all where many bands cross near an edge, as in a supercell."}, "notes": ["Each mass is that of one parabolic band with as many electrons and the same conductivity or Seebeck coefficient.", "The values without an axis are for grains of all orientations side by side.", "While one sign of carrier conducts, the coefficient depends on how the relaxation time changes with energy, and not on its length. The second set of values has scattering in proportion to the density of states, which in doped crystals missed measurements by more, nearly always falling short, and sometimes had the wrong sign.", "Doping only moves the Fermi level in the static crystal's bands, which is crude at 10²¹ per cm³. Phonon drag and polarons are left out, and whether the crystal can be so doped or so heated isn't calculated.", "The remaining notes are on the crystal's structure and ground state.", "In our tests on thirteen oxides of pentavalent V, the gap in r²SCAN was from 13% narrower than the measured one to 30% wider, and more often wider."], "caution": "Some of these results are doubtful; see the notes after them.", "values": {"net_doping_per_cm3": [1e+18, 1e+19, 1e+20, 1e+21], "seebeck_coefficient_microvolt_per_K": {"300 K": [-686, -487, -291, -112], "600 K": [-754, -556, -358, -163], "900 K": [-788, -589, -391, -193]}, "seebeck_coefficient_with_scattering_by_density_of_states_microvolt_per_K": {"300 K": [-632, -434, -240, -73], "600 K": [-722, -523, -326, -143], "900 K": [-774, -575, -378, -188]}, "seebeck_coefficient_by_axis_microvolt_per_K": {"a": {"300 K": [-687, -488, -293, -115], "600 K": [-761, -562, -365, -171], "900 K": [-796, -598, -400, -203]}, "b": {"300 K": [-685, -487, -291, -111], "600 K": [-749, -550, -352, -155], "900 K": [-780, -581, -383, -184]}, "c": {"300 K": [-681, -482, -286, -102], "600 K": [-742, -543, -345, -147], "900 K": [-774, -576, -377, -179]}}, "conductivity_over_relaxation_time_1e18_per_ohm_m_s": {"300 K": [0.012, 0.12, 1.2, 10], "600 K": [0.009, 0.089, 0.88, 7.9], "900 K": [0.0072, 0.072, 0.72, 6.6]}, "conductivity_over_relaxation_time_by_axis_1e18_per_ohm_m_s": {"a": {"300 K": [0.016, 0.16, 1.6, 14], "600 K": [0.013, 0.13, 1.3, 11], "900 K": [0.011, 0.11, 1.1, 9.9]}, "b": {"300 K": [0.017, 0.17, 1.7, 14], "600 K": [0.013, 0.13, 1.2, 11], "900 K": [0.0098, 0.098, 0.97, 8.8]}, "c": {"300 K": [0.0021, 0.021, 0.21, 1.8], "600 K": [0.0015, 0.015, 0.15, 1.3], "900 K": [0.0012, 0.012, 0.11, 1.0]}}, "fermi_level_above_the_conduction_band_bottom_eV": {"300 K": [-0.14, -0.08, -0.02, 0.06], "600 K": [-0.34, -0.22, -0.1, 0.03], "900 K": [-0.56, -0.38, -0.21, -0.01]}, "conductivity_mass_in_electron_masses": {"300 K": [2.4, 2.4, 2.4, 2.8], "600 K": [3.1, 3.1, 3.2, 3.6], "900 K": [3.9, 3.9, 3.9, 4.3]}, "seebeck_mass_in_electron_masses": {"300 K": [4.4, 4.4, 4.4, 4.1], "600 K": [3.8, 3.8, 3.7, 3.4], "900 K": [3.3, 3.2, 3.2, 3.0]}, "highest_power_factor_over_relaxation_time_1e10_W_per_m_K2_s": {"300 K": 14, "600 K": 21, "900 K": 25}, "doping_at_that_power_factor_per_cm3": {"300 K": 5e+20, "600 K": 8e+20, "900 K": 1e+21}, "seebeck_coefficient_at_that_power_factor_microvolt_per_K": {"300 K": -165, "600 K": -185, "900 K": -193}, "gap_of_these_bands_eV": 4.33}, "structure": {"cell": {"a": 10.146, "b": 19.975, "c": 5.525}, "sites": [["V", "16b", 0.0423, 0.0802, 0], ["O", "8a", 0, 0, 0.1127], ["O", "16b", 0.1018, 0.372, 0.4539], ["O", "16b", 0.1345, 0.3213, 0.0006]], "relaxed_in": "r²SCAN", "starting_structure": "a calculated one from the Alexandria database"}, "ground_state": {"method": "r²SCAN", "program": "dft", "energy_above_hull_meV_per_atom": 52, "magnetic_order": "none"}, "notes_on_the_results": {"notes": ["The bands are r²SCAN's, corrected by a fit to HSE06's own levels at 42 k-points. Near the edges the fit misses a point that is left out of it by about 6 meV, on average.", "The bands have a gap of 4.33 eV, against a gap of 3.19 eV in r²SCAN with spin–orbit coupling.", "Within 0.3 eV of their bottom, the conduction bands have minima at a point near k = (0.4, 0, 0) (2 valleys) and at the zone-boundary point k = (0, 1, 0) (one valley, in one spin–orbit branch, 0.24 eV higher). Here k is in the reciprocal axes of the conventional cell. Valleys with a barrier of under 15 meV between them count as one. Where the coupling parts the spins, a valley that is named for a point may lie beside it. Where two bands cross, the interpolation can make the crossing look like a valley.", "The sums count the calculated bands' states within 1.2 eV of the band edges, with BoltzTraP2's limit on the Fermi function's argument (fd._FD_XMAX) set to 60. For the second set, our script finds the mean squared velocity at each energy in bins of 0.005 meV, on up to eight randomly shifted k-meshes.", "BoltzTraP2 interpolated the bands from 761 k-points that symmetry leaves distinct, and misses further points near the edges by about 1 meV. The crystal's lattice planes lie up to 10.0 Å apart, so each k-point near a band edge was put on a line of 16 across the zone, at right angles to those planes. As a check, the sums were repeated with lines of half as many, and with a Fourier series that is smoother from one line to the next, each time with other random shifts. That changes the given tables of Seebeck coefficients and conductivities by 3% or less, with a coefficient's size taken as at least 86 μV/K and at most 500.", "The highest power factor is sought among the dopings of 10¹⁷ to 10²¹ per cm³ that give the coefficient the carriers' own sign, and leave the Fermi level within 0.5 eV of the gap. At 900 K it is still rising at one of those limits.", "The remaining notes are on the crystal's structure and ground state.", "The crystal lies 52 meV per atom above another structure of this formula, one from our own calculations in space group P4/n.", "Another structure of this formula, a measured one (COD 2020756) in space group Pmmn, lies 40 meV per atom below the crystal."]}, "run_times": {"this_property": ["r²SCAN+SOC single point with band energies, 5 runs (14 atoms, 48 k-points): from 11 s (bands at 4 k-points) to 41 s (bands at 80 k-points) on 16 vCPUs (AMD EPYC), summing to 2.2 min.", "Gaussian-process model of a hybrid's correction to the bands, 3 runs: 2 to 3 s each on 4 vCPUs (AMD EPYC), summing to 7 s.", "HSE06+SOC single point with band energies, 2 runs (14 atoms, 12 k-points, light settings): 2.9 min (bands at 16 k-points) and 3.3 min (bands at 20 k-points) on 16 vCPUs (AMD EPYC).", "r²SCAN+SOC single point with band energies, 5 runs (14 atoms, 48 k-points): from 69 s to 11 min (both of those: bands at 120 k-points) on 16 vCPUs (Intel Xeon), summing to 20 min.", "BoltzTraP2, band interpolation and Boltzmann transport, 3 runs (14 atoms, 32 bands): from 47 s (423 irreducible k-points) to 60 s (761 irreducible k-points) on 4 vCPUs (AMD EPYC), summing to 2.6 min.", "BoltzTraP2, band interpolation and search for valleys (14 atoms, 32 bands, 166 irreducible k-points): 4 s on 4 vCPUs (AMD EPYC).", "Together these used 7.7 vCPU-hours."]}}